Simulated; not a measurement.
{"formula": "Cs3Cd2F7", "space_group": "I4/mmm", "property": "band gap", "method": {"name": "HSE06, without phonons or spin–orbit coupling, but for the values that name the coupling", "program": "dft"}, "notes": ["Coordinates of k are in the reciprocal axes of the conventional cell."], "structure": {"cell": {"a": 4.482, "c": 23.646}, "sites": [["Cs", "2a", 0, 0, 0], ["Cs", "4e", 0, 0, 0.1857], ["Cd", "4e", 0, 0, 0.4052], ["F", "2b", 0, 0, 0.5], ["F", "4e", 0, 0, 0.3118], ["F", "8g", 0, 0.5, 0.0943]], "relaxed_in": "r²SCAN", "starting_structure": "a calculated one from the Open Quantum Materials Database"}, "values": {"band_gap_eV": 5.79, "gap_type": "indirect", "valence_top_at": "zone-boundary point k = (0.5, 0.5, 0.5)", "conduction_bottom_at": "Γ", "least_direct_gap_eV": 6.73, "least_direct_gap_at": "Γ", "band_gap_with_spin_orbit_eV": 5.79}, "ground_state": {"method": "r²SCAN", "program": "dft", "energy_above_hull_meV_per_atom": 0, "band_gap_eV": 4.53, "magnetic_order": "none"}, "notes_on_the_results": {"notes": ["Spin–orbit coupling doesn't change the gap in r²SCAN on this structure, and so is taken not to change HSE06's."], "on_the_method": {"known_error": "In our tests on ten ionic halides to which it gave 4 to 6 eV, HSE06 was 1.1 to 2.6 eV narrower than the measured band gap."}}, "run_times": {"this_property": ["HSE06 single point with band energies (12 atoms, 25 k-points, bands at 5 k-points): 12 s on 16 vCPUs (Intel Xeon).", "r²SCAN+SOC single point with band energies (12 atoms, 49 k-points, with a search for the band edges over many further k-points): 13 s on 16 vCPUs (AMD EPYC).", "Together these used 6.7 vCPU-minutes.", "Of these, the runs added for a study of the band edges with spin–orbit coupling (methods run: r²SCAN+SOC) used 3.5 vCPU-minutes.", "A calculation may also rest on runs that weren't added for it."]}}